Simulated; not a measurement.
{"formula": "V2RuIr", "space_group": "Amm2", "property": "magnetic moments under pressure", "method": {"name": "r²SCAN, from cells of slightly less and more volume with the shape and atoms relaxed, at 0 K", "program": "dft", "known_error": "In our tests of r²SCAN on three strongly magnetic metals, the net moment's fall with pressure was within 12% of the measured one in two of them, but three times too small in YFe₂, and in 29 crystals whose d ln m/d ln V was 1 or more, another meta-GGA found no magnetic order in half, and typically differed by a factor of two in the rest."}, "notes": ["The values leave out spin–orbit coupling.", "The remaining notes are on the crystal's structure and ground state.", "r²SCAN can give a metal moments that are too large, or that the real one lacks, and can choose the wrong order."], "caution": "Some of these results are doubtful; see the notes after them.", "values": {"log_moment_slope_with_log_volume": 6.52, "hydrostatic_bulk_modulus_GPa": 270}, "structure": {"cell": {"a": 4.093, "b": 6.736, "c": 7.882}, "sites": [["V", "2a", 0, 0, 0], ["V", "2a", 0, 0, 0.4391], ["V", "2b", 0.5, 0, 0.1908], ["V", "2b", 0.5, 0, 0.7548], ["Ru", "4d", 0, 0.2221, 0.722], ["Ir", "4e", 0.5, 0.2189, 0.4732]], "relaxed_in": "r²SCAN", "starting_structure": "a calculated one from the Open Quantum Materials Database"}, "ground_state": {"method": "r²SCAN", "program": "dft", "energy_above_hull_meV_per_atom": 18, "magnetic_order": "antiferromagnetic"}, "notes_on_the_results": {"notes": ["With 2% less and more volume (steps of 0.02 in ln V), and the shape and atoms relaxed, in the same magnetic order, the pressure changes by +5.63 and −5.15 GPa, which is a bulk modulus of 270 GPa. Each 1% of volume changes a by 0.37%, b by 0.29% and c by 0.34%.", "The integral of the spin density's size, which is 0.16 μB per atom, changes by −13.61% when squeezed and by +12.48% when stretched, so d ln m/d ln V is 6.52.", "Its elastic constants didn't settle whether the structure is mechanically stable, and these results are for it with its symmetry kept."]}, "run_times": {"this_property": ["r²SCAN relaxation in a fixed cell, 6 runs (16 atoms, 384 k-points, spin-polarised): from 98 s (2 steps) to 5.8 min (4 steps) on 16 vCPUs (Intel Xeon), summing to 22 min."]}}